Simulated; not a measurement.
{"formula": "GaP", "space_group": "F-43m", "property": "point defect", "of": {"defect": "interstitial Ga"}, "method": {"name": "DD-RSH-CAM supercell at one k-point, with the atoms relaxed from where r²SCAN left them after a search in PBEsol, and corrected for its size, with r²SCAN's changes of energy in a larger supercell of 128 atoms", "program": "VASP 6.6.1, with our DFT code for the band gap and the permittivities, and pydefect 0.10.1 for the correction", "known_error": "This sort of defect wasn't checked systematically, but donors' levels deeper than 0.1 eV were 0.4 eV from measured ones on average, and anion vacancies' 0.2 eV; those tests had no larger supercell and no relaxation in the hybrid."}, "notes": ["Charges from +3 to −1 were calculated, in a supercell of 54 atoms whose images lie 11.6 Å apart. There, at one mean-value k-point, away from Γ, VASP relaxed twelve defect structures with PBEsol, and then, with r²SCAN, the best at each charge that the defect held. A relaxation stops, often at its first step in the second functional, once it is predicted to gain under 4 meV more in the first or 8 meV in the second, and that gain is counted. One that runs out of steps may have up to 50 meV left. The size correction (after Kumagai and Oba) uses a static permittivity of 11.4.", "VASP then relaxed the perfect cell and five of the defect's structures in DD-RSH-CAM, on the same lattice. The perfect cell's atoms hardly moved. The valence-band top is the perfect cell's highest level, moved by r²SCAN's step from its k-point to the true top, and the gap of 2.3 eV is DD-RSH-CAM's by our DFT code. DD-RSH-CAM's share of exact exchange falls from 100% at short range to 11% at long range, which is the inverse of the crystal's electronic permittivity, and is half way between at 0.4 Å.", "Each charge's spin was chosen in PBEsol, at a k-point that splits degenerate levels, so a higher one may be the true one. Only the nearest neighbours are listed, so longer bonds may be left out.", "A shallow level's depth isn't the hybrid's own, since the model takes its mass and permittivity from the study in r²SCAN.", "The remaining notes are on the crystal's structure and ground state.", "The gap in r²SCAN is typically 20 to 30% too narrow, by our tests."], "caution": "Some of these results are doubtful; see the notes after them.", "values": {"host_band_gap_eV": 2.32, "stable_charges": [2, 1, 0], "further_charges_may_be_stable": true, "transition_levels": [{"charges": "+2/+1", "above_valence_band_eV": 0.84, "below_conduction_band_eV": 1.48}, {"charges": "+1/0", "above_valence_band_eV": 2.29, "below_conduction_band_eV": 0.03, "kind": "shallow donor"}], "capture_of_a_carrier": {"charge_before": 2, "captures": "electron", "zero_phonon_line_eV": 1.48, "relaxation_energy_eV": 0.11, "mean_phonon_energy_meV": 34, "huang_rhys_factor": 3.2, "classical_barrier_to_nonradiative_capture_eV": 4.45, "emission_peak_if_radiative_eV": 1.37, "emission_width_at_300_K_eV": 0.19}}, "structure": {"cell": {"a": 5.452}, "sites": [["Ga", "4a", 0, 0, 0], ["P", "4c", 0.25, 0.25, 0.25]], "relaxed_in": "r²SCAN", "starting_structure": "a measured one from the Crystallography Open Database"}, "ground_state": {"method": "r²SCAN", "program": "our DFT code", "energy_above_hull_meV_per_atom": 0, "magnetic_order": "none"}, "notes_on_the_results": {"notes": ["A charge of +3 isn't counted, since its last carriers may belong to the host, and stay near the defect only in so small a cell. But it may be a real state of the defect.", "With r²SCAN, VASP also relaxed the states that are stable or nearly so in a larger supercell, of 128 atoms whose images lie 15.4 Å apart, and corrected them likewise. That changed their energies by 0.00 eV at +2, +0.04 eV at +1 and 0.00 eV at 0. DD-RSH-CAM wasn't run in that cell, and its energies at those charges are given the same changes.", "As the Fermi level rises through the gap, the defect's charge seems to go from +3 to +2, then +1, then 0. (+3/+2) isn't settled, and came out 0.28 eV above the valence-band top and 2.05 eV below the conduction-band bottom. (+2/+1) lies 0.84 eV above the valence-band top and 1.48 eV below the conduction-band bottom. (+1/0) is shallow: no deeper state of its electron was found, and a hydrogen-like model with a calculated band mass of 0.32 free-electron masses binds it by roughly 0.034 eV. No negative state was found to be stable in the gap (though the crossing (+1/−1) lies only 0.12 eV inside the conduction band).", "Counting from the valence-band top, the study from r²SCAN's energies, in HSE06's gap of 2.3 eV, has (+2/+1) at 0.55 eV; (+1/0) shallow, about 0.034 eV from the conduction-band bottom by a hydrogen-like model. That puts (+2/+1) 1.72 eV below HSE06's conduction-band bottom.", "At a charge of +3, it has 4 P at 2.38 Å and 6 Ga at 2.89 Å. At a charge of +2, with one unpaired electron and 37% of the atoms' spin on one Ga, it has 4 P at 2.41 Å and 6 Ga at 2.86 Å. At a charge of +1, it has 4 P at 2.42 to 2.46 Å and 6 Ga at 2.79 to 2.85 Å.", "The defect's own relaxation in DD-RSH-CAM gained 0.01 eV at +3, 0.01 eV at +2, 0.00 eV at +1, 0.01 eV at 0 and 0.02 eV at −1.", "At a charge of +2 the defect can capture an electron from the conduction-band bottom, which frees 1.48 eV. The atoms then move, by 1.1 amu^½ Å in mass-weighted distance, and give 0.11 eV to phonons, so the emission peaks at 1.37 eV. By the forces that set off that motion, the phonons' mean energy is 34 meV, and so the Huang–Rhys factor is 3.2. That makes the band 0.14 eV wide at half its height in the cold, and 0.19 eV at 300 K. The two states' parabolas cross 4.5 eV up, which is the classical barrier to capture without light. Any error in DD-RSH-CAM's gap passes into these energies. Stiff modes rule the phonons' mean energy, so the Huang–Rhys factor is a lower bound. This hybrid's light wasn't checked against measurement.", "That near the valence-band top, and at so high a charge, (+3/+2) may not lie in the gap at all, given the error of the correction for the cell's size."]}, "run_times": {"this_property": ["Our DFT code, r²SCAN DFPT permittivity and Born charges with their ground state (2 atoms, 7×7×7 k-mesh, 12×12×12 k-mesh for the density and further k-points of its own for the field's response): 11 s on 4 vCPUs (Intel Xeon 6975P-C).", "Our DFT code, RPA@r²SCAN dielectric matrix at one q-point with its ground state (2 atoms, 2×2×2 k-mesh, 364 empty bands, 150 eV screening cutoff): 1 s on 4 vCPUs (AMD EPYC).", "Our DFT code, DD-RSH-CAM single point (2 atoms, 6×6×6 k-mesh): 6 s on 16 vCPUs (AMD EPYC).", "Our DFT code, DD-RSH-CAM's screened stand-in single point with band energies (2 atoms, 6×6×6 k-mesh, bands at 2 k-points): 9 s on 16 vCPUs (AMD EPYC).", "Our DFT code, r²SCAN single point (2 atoms, 6×6×6 k-mesh): 5 s on 4 vCPUs (Intel Xeon).", "Our DFT code, HSE06 single point with band energies (2 atoms, 6×6×6 k-mesh, bands at 2 k-points): 8 s on 16 vCPUs (AMD EPYC).", "Our DFT code, r²SCAN single point with band energies (2 atoms, 432 k-points, bands at 4 k-points): 2 s on 4 vCPUs (AMD EPYC 9R45).", "Our DFT code, r²SCAN DFPT Γ-point phonons, permittivity and Born charges with their ground state (2 atoms, 7×7×7 k-mesh, 12×12×12 k-mesh for the density and further k-points of its own for the field's response): 9 s on 4 vCPUs (Intel Xeon 6975P-C).", "pydefect, finite-size charge corrections, 23 runs: 1 to 3 s each on 4 vCPUs, summing to 47 s.", "Its runs, timed or not, include those on the perfect crystal, and the semilocal search for the defect's structures."]}}